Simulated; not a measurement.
{"formula": "Y2AgAu3Al4", "space_group": "P-4m2", "property": "surface energy and work function", "of": {"face": "(1 1 2)", "termination": "AuAl, with Y2AgAuAl2 at 0.61 Å beneath it as cut"}, "method": {"name": "r²SCAN on a slab", "program": "dft", "known_error": "In our r²SCAN tests, work functions were 0.2 eV too low on average and up to 0.7 (37 faces of 16 crystals), and five elements' mean surface energies within 21% of measurement; compounds' are untested."}, "notes": ["The surface stress is rough: in our test on one face of a metal, it went from 0.8 to 1.9 N/m with the mesh and the thickness.", "The slab is bare and stoichiometric. A learned potential (PET-OMat) chose its cut and starting positions, from which r²SCAN relaxed it. A reconstruction may have been missed, and no other thickness was tried.", "The values leave out spin–orbit coupling."], "structure": {"cell": {"a": 4.289, "c": 10.596}, "sites": [["Y", "2g", 0, 0.5, 0.2508], ["Ag", "1a", 0, 0, 0], ["Au", "1b", 0.5, 0.5, 0], ["Au", "2g", 0, 0.5, 0.6336], ["Al", "1c", 0.5, 0.5, 0.5], ["Al", "1d", 0, 0, 0.5], ["Al", "2g", 0, 0.5, 0.8659]], "relaxed_in": "r²SCAN", "starting_structure": "a calculated one from the Alexandria database", "slab": {"atoms": 40, "thickness_A": 10.5, "surface_cell": {"a": 6.07, "b": 12.21, "gamma": 90.0}}}, "values": {"surface_energy_J_per_m2": 1.23, "work_function_eV": 4.14, "tensile_surface_stress_averaged_over_directions_N_per_m": 1.1, "outer_atoms_move_out_from_slab_middle_A": {"Al": 0.01, "Au": -0.33}}, "ground_state": {"method": "r²SCAN", "program": "dft", "energy_above_hull_meV_per_atom": 0, "magnetic_order": "none"}, "notes_on_the_results": {"notes": ["The cut breaks 10.8 Y–Al (3.28 to 3.40 Å), 8.1 Au–Al (2.57 Å), 8.1 Y–Au (3.27 to 3.41 Å), 2.7 Ag–Al (2.57 Å), 2.7 Ag–Au (3.03 Å), 2.7 Al–Al (3.03 Å) and 2.7 Y–Ag (3.41 Å) bonds per nm², for the two new faces together."]}, "run_times": {"this_property": ["The learned potential PET-OMat, first guess at the structure, which DFT may not use (10 atoms): 8 s on 4 vCPUs (AMD EPYC).", "The learned potential PET-OMat, screening and relaxations of candidate slabs, 3 runs (at most 112 atoms): from 28 s (1 face) to 6.7 min (12 faces) on 16 vCPUs (AMD EPYC), summing to 7.7 min.", "r²SCAN relaxation in a fixed cell, 4 runs (cell with vacuum): from 21 s (10 atoms, 81 k-points, 4 steps) to 97 s (40 atoms, 18 k-points, 5 steps) on 16 vCPUs, summing to 3.6 min.", "r²SCAN single point, 7 runs: from 12 s (10 atoms, 1,183 k-points) to 66 s (30 atoms, 78 k-points, cell with vacuum) on 16 vCPUs, summing to 4.1 min.", "r²SCAN single point (10 atoms, 169 k-points, cell with vacuum): 25 s on 4 vCPUs (AMD EPYC).", "Together these used 4.1 vCPU-hours.", "These runs were for 4 cuts of its faces together."]}}